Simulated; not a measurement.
{"material": "amorphous Zr₇₄Al₁₈Si₈ oxide", "family": "amorphous high-κ oxides", "design": {"base": "Zr", "second": "Al", "second_percent": 18, "third": "Si", "third_percent": 8, "fourth": null, "fourth_percent": 0, "nitrogen": 0}, "nominal_atomic_percent": {"Al": 6.19, "O": 65.64, "Si": 2.75, "Zr": 25.43}, "method": "One cell of this glass, which learned potentials quenched from the melt and DFT then relaxed. One cell's values scatter about the glass's. Springs kept the hot anions from pairing. So fast a quench leaves more disorder than a real glass has, and the composition may really crystallise or unmix. VASP then calculated the cells in r²SCAN+rVV10 at one k-point, without spin. A cell counts as relaxed if no force is over 0.15 eV/Å. A learned potential proposes how the ions follow a strain or a field, and directions in which it slides are pinned. That can leave one cell's modulus a fifth too high. The moduli are Voigt's averages, an upper bound. Neighbours are counted within 1.32 times the cation's usual distance to its three nearest anions, and their means are over the cations. The mean bond length averages each kind of bond's median. The formation energy is from the elements' crystals and molecules, whose runs had their own cutoff and k-meshes, with no correction. The electrons' responses are plain r²SCAN's. The spectrum is of independent electrons on a finer mesh, with the empty bands raised by HSE06's shift. Tauc's line is fitted where α is 30,000 to 200,000 per cm, and no gap is given where it ends well below the cells' lowest transitions. The index is at 633 nm, from ε∞ in a finite field, with that spectrum's dispersion.", "check_against_measurements": {"summary": "Against measurements on dense films and bulk glasses of oxides and oxynitrides, this method's mean error, and its root-mean-square error in a change, were: density 1% low and 5% (45 cases); Young's modulus 18% low and 21% (29 cases); index 1% high and 3% (34 cases); dielectric constant κ 3% low and 37% (76 cases); Tauc gap 13% low and 23% (31 cases, and 1 with no value). Over amorphous materials of all sorts, they were 1% high and 2% for 50 bond lengths, and 1% high and 13% for 53 coordination numbers. No formation energy or thermal conductivity was compared.", "properties": {"density": {"bar": "met", "least_change_taken_as_resolved": "12%"}, "Young's modulus": {"bar": "missed, with an error in a change of 21% (23% among films), against a bar of 11% and 64% for predicting no change", "least_change_taken_as_resolved": "26%"}, "refractive index": {"bar": "missed, with an error in a change of 4.1% among films, against a bar of 3.5% and 19% for predicting no change", "least_change_taken_as_resolved": "7%"}, "dielectric constant κ": {"bar": "missed, with an error in a change of 37% (45% among films), against a bar of 15% and 90% for predicting no change", "least_change_taken_as_resolved": "57%"}, "Tauc gap": {"bar": "missed, with an error in a change of 23%, against a bar of 9% and 39% for predicting no change", "least_change_taken_as_resolved": "26%"}, "mean bond length": {"bar": "missed, with an error in a change of 2.7% among films, against a bar of 2% and 22% for predicting no change", "least_change_taken_as_resolved": "4%"}, "mean coordination number": {"bar": "missed, with an error in a change of 13% (15% among films), against a bar of 10% and 69% for predicting no change", "least_change_taken_as_resolved": "17%"}}}, "known_limit": "In the comparison with measurements, five of nine films with much La or Zr had a calculated κ of 1.6 to 1.8 times the measured one, though two of LaLuO₃ had a third too little. So a rise in κ that comes from adding either may not be real.", "atoms_in_the_cell": {"Al": 6, "O": 65, "Si": 2, "Zr": 26}, "density_g_per_cm3": 5.041, "mean_coordination": 6.0, "mean_bond_length_angstrom": 2.068, "formation_energy_ev_per_atom": -3.531, "static_dielectric_constant": 21.053, "refractive_index": 2.095, "tauc_gap_ev": 5.188, "electronic_dielectric_constant": 4.251, "hse06_gap_between_levels_at_gamma_ev": 4.986, "failures": ["It gave no elastic constants. They came out unstable, which this method's noise can cause."], "structure_from_the_learned_potential": {"cubic_cell_side_angstrom": 10.622, "positions_angstrom": {"Al": [[0.631, 7.376, 6.034], [2.176, 0.402, 1.649], [7.137, 7.79, 2.746], [4.348, 8.971, 6.453], [8.954, 8.682, 0.25], [4.554, 1.814, 2.931]], "O": [[8.127, 7.394, 1.376], [2.436, 2.706, 0.107], [7.718, 8.628, 4.176], [5.729, 9.634, 10.207], [2.904, 8.055, 10.049], [5.191, 3.453, 7.241], [1.932, 6.938, 4.935], [7.628, 4.133, 4.023], [5.688, 8.733, 2.412], [0.626, 1.27, 1.435], [9.331, 2.309, 3.106], [2.834, 1.791, 2.697], [6.65, 6.391, 3.681], [9.248, 1.924, 10.502], [4.036, 1.401, 6.297], [4.05, 4.871, 9.641], [3.806, 5.041, 4.093], [7.896, 7.631, 7.096], [4.059, 1.394, 9.182], [8.958, 5.306, 10.128], [3.835, 10.271, 1.275], [0.337, 6.77, 9.401], [0.707, 0.321, 5.33], [6.462, 5.4, 6.216], [9.806, 9.743, 9.492], [5.116, 2.987, 4.093], [6.763, 4.897, 9.068], [5.402, 6.297, 1.496], [5.375, 1.815, 1.342], [5.028, 0.242, 3.58], [0.136, 3.608, 9.021], [10.377, 6.239, 2.683], [6.445, 2.373, 9.37], [7.393, 0.689, 2.846], [5.914, 9.377, 5.726], [6.824, 1.674, 5.943], [9.605, 3.476, 5.449], [3.12, 9.649, 5.41], [4.847, 9.935, 7.907], [5.182, 7.529, 7.233], [7.358, 10.504, 8.108], [1.166, 3.959, 3.793], [8.933, 10.42, 5.658], [0.022, 3.94, 1.404], [8.052, 10.041, 0.866], [8.809, 2.178, 7.692], [0.614, 1.051, 8.082], [1.949, 2.877, 6.445], [0.062, 8.34, 7.41], [1.965, 5.488, 0.852], [1.787, 10.537, 10.41], [4.115, 4.027, 1.646], [1.925, 9.799, 2.933], [5.491, 7.027, 9.623], [0.045, 8.205, 0.863], [9.959, 10.028, 3.076], [3.517, 5.459, 6.523], [8.727, 4.628, 7.568], [0.15, 5.815, 6.704], [2.831, 7.531, 2.327], [8.107, 7.727, 9.576], [10.58, 8.396, 4.752], [6.995, 4.326, 1.221], [2.387, 9.643, 8.0], [4.421, 7.513, 4.864]], "Si": [[3.384, 6.246, 5.061], [10.198, 10.001, 4.674]], "Zr": [[7.013, 0.051, 4.663], [5.168, 5.533, 8.006], [9.259, 0.931, 1.79], [3.672, 6.493, 0.488], [8.312, 3.384, 9.337], [5.676, 1.326, 7.758], [3.718, 10.016, 9.742], [0.706, 1.888, 10.034], [3.811, 9.124, 3.393], [0.977, 8.742, 9.283], [9.302, 0.219, 7.72], [4.533, 3.003, 10.442], [9.298, 6.509, 8.192], [2.059, 3.649, 2.039], [6.067, 10.476, 1.424], [6.63, 7.354, 5.499], [3.84, 3.409, 5.733], [5.854, 4.655, 2.863], [9.838, 4.12, 3.435], [6.984, 6.076, 0.143], [0.833, 8.025, 2.783], [0.171, 3.754, 7.017], [2.18, 0.586, 6.612], [10.604, 5.82, 0.646], [7.593, 3.644, 5.924], [6.499, 8.642, 8.535]]}}, "structure_relaxed_by_dft": {"cubic_cell_side_angstrom": 10.614, "positions_angstrom": {"Al": [[0.636, 7.414, 6.053], [2.166, 0.385, 1.651], [7.135, 7.77, 2.728], [4.336, 8.965, 6.462], [8.958, 8.672, 0.265], [4.54, 1.789, 2.939]], "O": [[8.146, 7.352, 1.377], [2.439, 2.703, 0.118], [7.702, 8.63, 4.157], [5.739, 9.633, 10.197], [2.9, 8.052, 10.053], [5.163, 3.453, 7.224], [1.911, 6.947, 4.923], [7.624, 4.099, 3.984], [5.694, 8.722, 2.405], [0.612, 1.23, 1.419], [9.406, 2.243, 3.201], [2.825, 1.79, 2.672], [6.658, 6.374, 3.676], [9.222, 1.935, 10.519], [4.025, 1.398, 6.274], [4.034, 4.866, 9.619], [3.775, 5.037, 4.051], [7.88, 7.607, 7.081], [4.052, 1.392, 9.161], [8.947, 5.298, 10.114], [3.827, 10.232, 1.291], [0.322, 6.788, 9.397], [0.701, 0.335, 5.333], [6.445, 5.389, 6.186], [9.797, 9.749, 9.534], [5.094, 2.984, 4.075], [6.752, 4.895, 9.041], [5.432, 6.301, 1.49], [5.331, 1.805, 1.338], [5.017, 0.229, 3.589], [0.131, 3.608, 9.03], [10.388, 6.21, 2.699], [6.444, 2.362, 9.338], [7.359, 0.75, 2.839], [5.9, 9.38, 5.726], [6.82, 1.679, 5.934], [9.594, 3.582, 5.455], [3.103, 9.63, 5.422], [4.858, 9.928, 7.903], [5.17, 7.522, 7.215], [7.369, 10.493, 8.089], [1.193, 3.943, 3.802], [8.919, 10.424, 5.648], [0.035, 3.923, 1.405], [8.045, 9.998, 0.926], [8.843, 2.171, 7.677], [0.629, 1.013, 8.11], [1.936, 2.868, 6.45], [0.047, 8.406, 7.41], [1.958, 5.498, 0.834], [1.799, 10.524, 10.414], [4.121, 4.064, 1.609], [1.922, 9.778, 2.944], [5.476, 7.028, 9.612], [0.047, 8.182, 0.881], [9.946, 10.015, 3.071], [3.499, 5.459, 6.494], [8.725, 4.628, 7.568], [0.17, 5.859, 6.745], [2.844, 7.509, 2.329], [8.102, 7.739, 9.573], [10.565, 8.402, 4.76], [6.975, 4.288, 1.171], [2.417, 9.614, 7.998], [4.413, 7.501, 4.845]], "Si": [[3.364, 6.242, 5.028], [10.184, 10.009, 4.668]], "Zr": [[7.012, 0.047, 4.65], [5.151, 5.523, 7.985], [9.238, 0.942, 1.805], [3.682, 6.495, 0.488], [8.309, 3.376, 9.331], [5.676, 1.326, 7.729], [3.723, 10.013, 9.74], [0.704, 1.887, 10.046], [3.807, 9.109, 3.394], [0.986, 8.756, 9.293], [9.317, 0.196, 7.72], [4.537, 3.001, 10.416], [9.274, 6.507, 8.186], [2.087, 3.68, 2.042], [6.059, 10.462, 1.42], [6.612, 7.352, 5.474], [3.806, 3.406, 5.709], [5.865, 4.639, 2.838], [9.847, 4.097, 3.431], [6.979, 6.072, 0.122], [0.832, 7.996, 2.803], [0.179, 3.777, 7.027], [2.175, 0.583, 6.618], [10.592, 5.818, 0.638], [7.578, 3.648, 5.908], [6.498, 8.641, 8.518]]}}, "run_times": ["melt and quench on the learned potential PET-MAD-S 1.6 (with VASP's single points, to correct its pressure), 6 runs (99 atoms): 6,350 to 8,749 s each on 4 vCPUs (AMD EPYC).", "r²SCAN+rVV10 relaxation in VASP, 6 runs (99 atoms): 338 to 630 s each on 16 vCPUs (AMD EPYC, Intel Xeon).", "r²SCAN response to a field in VASP, 4 runs (99 atoms): 856 to 2,038 s each on 16 vCPUs (AMD EPYC, Intel Xeon).", "r²SCAN+rVV10 force constants in VASP, 4 runs (99 atoms): 394 to 932 s each on 16 vCPUs (AMD EPYC, Intel Xeon).", "r²SCAN+rVV10 elastic constants in VASP, 5 runs (99 atoms): 707 to 1,037 s each on 16 vCPUs (AMD EPYC, Intel Xeon).", "HSE06 levels in VASP, 4 runs (99 atoms): 214 to 314 s each on 16 vCPUs (AMD EPYC, Intel Xeon).", "r²SCAN optical spectrum in VASP, 4 runs (99 atoms): 709 to 867 s each on 16 vCPUs (AMD EPYC).", "r²SCAN+rVV10 elastic constants in VASP, with no result: 972 s on 16 vCPUs (AMD EPYC)."]}